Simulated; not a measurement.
{"formula": "SrWN3", "space_group": "P1", "property": "electric field gradients and quadrupole couplings", "method": {"name": "r²SCAN", "program": "our DFT code", "known_error": "In our tests on 74 crystals, 83 quadrupole couplings of various elements lay typically 10% from the measured ones, and within 25% four times in five, though small ones can be far off."}, "notes": ["The gradients are for atoms at rest. Vzz is the tensor's principal value of largest size. A coupling is the size of eQVzz/h, for the isotope's tabulated quadrupole moment Q (Stone, IAEA, INDC(NDS)-0833, 2021). A site's number counts its element's sites in the structure's order.", "Spin–orbit coupling is left out, which can move the gradients at and beside W. In our tests it moved some heavy elements' by next to nothing, and Bi's in Bi₂Se₃ by over half.", "We haven't compared a gradient at W1 and W2 with measurement, so the known error doesn't cover it.", "The remaining notes are on the crystal's structure and ground state.", "The gap in r²SCAN is typically 20 to 30% too narrow, by our tests."], "caution": "Some of these results are doubtful; see the notes after them.", "structure": {"cell": {"a": 3.666, "b": 6.343, "c": 6.63, "alpha": 110.07, "beta": 96.37, "gamma": 91.06}, "sites": [["Sr", "1a", 0, 0, 0], ["Sr", "1a", 0.063, 0.531, 0.4702], ["W", "1a", 0.4754, 0.5088, 0.9824], ["W", "1a", 0.5509, 0.0313, 0.477], ["N", "1a", 0.068, 0.101, 0.4238], ["N", "1a", 0.5142, 0.3341, 0.1436], ["N", "1a", 0.5217, 0.8064, 0.1672], ["N", "1a", 0.5648, 0.8615, 0.6422], ["N", "1a", 0.6461, 0.3712, 0.6832], ["N", "1a", 0.9494, 0.4867, 0.8472]], "relaxed_in": "r²SCAN", "starting_structure": "a calculated one from the Materials Project"}, "values": {"sites": {"Sr1": {"Vzz_1e21_V_per_m2": -7.29, "asymmetry": 0.29, "isotope": "87Sr", "quadrupole_coupling_size_MHz": 53.8, "highest_NQR_line_MHz": 8.9}, "Sr2": {"Vzz_1e21_V_per_m2": -5.74, "asymmetry": 0.46, "isotope": "87Sr", "quadrupole_coupling_size_MHz": 42.3, "highest_NQR_line_MHz": 6.93}, "W1": {"Vzz_1e21_V_per_m2": -26.2, "asymmetry": 0.27}, "W2": {"Vzz_1e21_V_per_m2": -33.9, "asymmetry": 0.31}, "N1": {"Vzz_1e21_V_per_m2": 3.42, "asymmetry": 0.46, "Vzz_axis": "at 88° to its shortest bond (to W)", "isotope": "14N", "quadrupole_coupling_size_MHz": 1.69, "highest_NQR_line_MHz": 1.46}, "N2": {"Vzz_1e21_V_per_m2": -2.79, "asymmetry": 0.82, "Vzz_axis": "towards a neighbouring W", "isotope": "14N", "quadrupole_coupling_size_MHz": 1.38, "highest_NQR_line_MHz": 1.32}, "N3": {"Vzz_1e21_V_per_m2": 2.34, "asymmetry": 0.7, "Vzz_axis": "at 85° to its shortest bond (to W)", "isotope": "14N", "quadrupole_coupling_size_MHz": 1.16, "highest_NQR_line_MHz": 1.07}, "N4": {"Vzz_1e21_V_per_m2": 2.87, "asymmetry": 0.88, "Vzz_axis": "at 90° to its shortest bond (to W)", "isotope": "14N", "quadrupole_coupling_size_MHz": 1.42, "highest_NQR_line_MHz": 1.37}, "N5": {"Vzz_1e21_V_per_m2": 9.73, "asymmetry": 0.38, "Vzz_axis": "towards a neighbouring N", "isotope": "14N", "quadrupole_coupling_size_MHz": 4.81, "highest_NQR_line_MHz": 4.07}, "N6": {"Vzz_1e21_V_per_m2": 7.39, "asymmetry": 0.58, "Vzz_axis": "towards a neighbouring N", "isotope": "14N", "quadrupole_coupling_size_MHz": 3.65, "highest_NQR_line_MHz": 3.27}}}, "ground_state": {"method": "r²SCAN", "program": "our DFT code", "energy_above_hull_meV_per_atom": 51, "magnetic_order": "none"}, "notes_on_the_results": {"notes": ["By Löwdin's projections, N1's p orbital along the axis of Vzz holds 1.28 electrons, and the two across it 1.44 each on average; N5's p orbital along the axis of Vzz holds 1.04 electrons, and the two across it 1.49 each on average; N6's p orbital along the axis of Vzz holds 1.11 electrons, and the two across it 1.47 each on average. These counts move charge from anions to cations, so they compare only between sites with like neighbours, and to about 0.03 electron. In our tests such counts followed large changes of a gradient, but not always those of about 10%.", "Where the asymmetry is near 1, Vzz's sign and axis say little.", "The remaining notes are on the crystal's structure and ground state.", "An estimate puts this formula's other structure higher. It rests on a stored DFT result in VASP's r²SCAN+rVV10, shifted by a fit to the scale of our DFT code's r²SCAN. Only the shift depends on a structure that a learned potential relaxed."]}, "run_times": {"this_property": ["Our DFT code, r²SCAN single point with electric field gradients (10 atoms, 250 k-points): 9 s on 16 vCPUs (AMD EPYC).", "Our DFT code, r²SCAN single point (10 atoms, 250 k-points): 10 s on 16 vCPUs (AMD EPYC).", "Together these used 5.1 vCPU-minutes."]}}